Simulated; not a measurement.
{"step": "SiCl3N(CH3)2* → SiCl2N(CH3)2* + Cl*", "face": "TaSi₂(10-12)", "about": "Part of a network of reactions for the thermal atomic layer deposition of TaSi2 on itself. The slab was cut from the crystal at rev-vdW-DF2's lattice (a = 4.800, c = 6.586 Å), and is 7.6 Å thick, with its lowest 52% of atoms held and Si outermost. In rev-vdW-DF2 it had the lowest surface energy of 24 endings of 6 low-index faces that aren't polar, each in its smallest cell, at chemical potentials midway between those of the film's equilibria with its two neighbouring solids. In rev-vdW-DF2's tests of this slab with Cl, CO and an adatom, a finer k-mesh than the energies' moved an energy of adsorption by up to 0.009 eV (0.6%), a wider cell (where the site was the same) by 0.01 eV (0.7%), and more held layers by 0.06 eV (3.8%), where the percentages are of those energies' mean size.", "method": "Plane-wave PAW DFT in our DFT code. rev-vdW-DF2 made the structures and vibrations, from starts that learned potentials proposed, and r²SCAN+rVV10, optB88-vdW and RPBE are single points on those structures. optB88-vdW is close kin to rev-vdW-DF2, so their agreement shows little, and RPBE has no dispersion, so it binds large fragments too weakly. A star marks what is adsorbed. Each fragment is alone in its cell on a clean face, where a film that grows is crowded and rough. Energies are electronic, with no zero-point energy unless they say so. The slab is Ta27Si60, with its lowest 45 atoms held, in a cell of 1.53 nm² by 25 Å, with a dipole correction. Its k-mesh is 2×2 shifted for structures and 3×3 shifted for energies, which are extrapolated from a Gaussian smearing of 0.2 eV. Each energy had a search for lower electronic states. rev-vdW-DF2's also tested for a magnet, and the other methods have spin only where it found one. Wavenumbers are with the slab held still, so by the reduced mass the stretch of a bond to one of its atoms is too low, by up to about half where that atom is much the lighter. Reactants and products are each at their lowest found, and apart, from runs that aren't among those timed here. For a metal complex that any cycle doses, a whole silane, H2, O2, O3 and N2O, that is only among the forms in which it lands from the gas. Free molecules and solids were relaxed in rev-vdW-DF2 too, in cells and meshes of their own, and each method has one cutoff for them and the slab. Atoms count as bonded within 1.22 times the sum of their covalent radii plus 0.1 Å, and hollows of different stacking aren't told apart.", "search": "The learned potential PET-MAD began 18 scans and 40 guesses with the bonds half made, and refined the lowest, which it also tried at 24 other places. Another learned potential climbed from 32 copies of the lowest tops. DFT tried 4 of the lowest paths, and a lower one may exist. Moves between sites and conformers are taken to be faster than the step. One calculator jumped between all these structures, which is the likely cause of any warning on its trajectory's energy.", "known_errors": ["Against 15 barriers of small molecules on Ru, Rh, Ir and NiAl, derived from measurements (three are those of functionals that match molecular beams, one of them RPBE), the mean absolute error was 0.41 eV (46% of the mean size) in rev-vdW-DF2, 0.50 (55%) in r²SCAN+rVV10, 0.35 (39%) in optB88-vdW and 0.16 (18%) in RPBE. On average rev-vdW-DF2 put the 7 from the gas 0.56 eV (77%) too low, the 5 splittings on the surface 0.29 eV (31%) too low and the 3 recombinations 0.28 eV (22%) too high. In rev-vdW-DF2, 29 differences between them of over 0.2 eV (0.87 on average) were 58% off, and 86% had the right sign. So rev-vdW-DF2 missed our pass mark (0.2 eV and 25%, with differences under 50% off and 85% right in sign). RPBE met it. Trends between faces are barely tested. No measured case had a halogen, a precursor or a large ligand, or was on Mo or a silicide.", "A random 162 steps were searched again on PET-MAD alone, about three times as hard and from another seed. In rev-vdW-DF2 its top was over 0.1 eV lower (about 14% of a typical barrier) in 24, and that much higher in 11. Only 10 of the lower ones were converged saddles that lead to the products, and those were at most 0.5 eV lower.", "As a test of the program alone, VASP made r²SCAN+rVV10 single points on the same structures for 1099 steps of smaller fragments without spin. Its barriers differed from our DFT code's by a mean 0.004 eV (0.6% of their mean size), and by at most 0.03."], "outcome": "The top is a saddle that was converged on DFT's forces, with a negative curvature along its mode. DFT relaxations from its two sides gave the structures before and after it. Those could stop at 0.05 eV/Å, so either may be a shelf and no true minimum.", "top_above_the_reactants_eV": {"rev-vdW-DF2": 0.57, "r²SCAN+rVV10": 0.56, "optB88-vdW": 0.69, "RPBE": 0.96, "range": "0.40 eV, 58% of their mean size (0.13 eV without RPBE)"}, "top_above_the_free_molecule_eV": {"rev-vdW-DF2": -0.17, "r²SCAN+rVV10": -0.19, "optB88-vdW": -0.16, "RPBE": 1.35, "range": "1.54 eV, 329% of their mean size (0.03 eV without RPBE)", "signs": "differ, but only by RPBE's"}, "reaction_energy_eV": {"rev-vdW-DF2": -1.43, "r²SCAN+rVV10": -1.53, "optB88-vdW": -1.28, "RPBE": -1.01, "range": "0.52 eV, 40% of their mean size (0.25 eV without RPBE)", "signs": "agree"}, "rates": {"about": "By transition-state theory, at kT/h over the highest in free energy of the top and the two sides, with no tunnelling, diffusion or count of equivalent paths. Where two fragments meet, a constant is per site, and is to be multiplied by both coverages. The adsorbate's atoms vibrate harmonically on a rigid slab, with imaginary modes and those under 50 cm⁻¹ raised to that, which understates the entropy of what is loosely bound.", "°C": [200, 300, 400], "forward": {"rev-vdW-DF2_zero_point_change_to_the_top_eV": -0.01, "rev-vdW-DF2_prefactor_over_the_top_at_300_°C_per_s": "3.7e+11", "log10_rate_constant_per_s": {"rev-vdW-DF2": [5.6, 6.7, 7.4], "r²SCAN+rVV10": [5.8, 6.8, 7.5], "optB88-vdW": [4.3, 5.6, 6.5], "RPBE": [1.4, 3.2, 4.4], "range": [4.4, 3.6, 3.1], "range_without_RPBE": [1.5, 1.2, 1.0]}}, "backward": {"rev-vdW-DF2_zero_point_change_to_the_top_eV": -0.01, "rev-vdW-DF2_prefactor_over_the_top_at_300_°C_per_s": "6.8e+12", "log10_rate_constant_per_s": {"rev-vdW-DF2": [-8.3, -4.6, -2.0], "r²SCAN+rVV10": [-9.3, -5.4, -2.7], "optB88-vdW": [-8.0, -4.3, -1.8], "RPBE": [-8.0, -4.4, -1.8], "range": [1.3, 1.1, 0.9], "range_without_RPBE": [1.3, 1.1, 0.9]}}, "from_the_gas": {"about": "Of an ideal gas that is trapped at every collision, and then either leaves or takes this step, on 15 sites a nm².", "collisions_per_site_and_s_at_10_Pa": [6000.0, 5500.0, 5100.0], "log10_chance_per_collision": {"rev-vdW-DF2": [-5.0, -5.1, -5.2], "r²SCAN+rVV10": [-4.7, -4.9, -5.0], "optB88-vdW": [-5.1, -5.2, -5.3], "RPBE": [-21.2, -18.5, -16.6], "range": [16.5, 13.6, 11.6], "range_without_RPBE": [0.4, 0.3, 0.3]}}}, "in_rev-vdW-DF2": {"apart": {"SiCl3N(CH3)2*": "no bond to the slab", "SiCl2N(CH3)2*": "N to 1 Si; Si to 1 Si and 1 Ta", "Cl*": "Cl to 1 Si and 1 Ta"}, "along_the_path": {"before": {"eV_against_the_top_on_the_structures_mesh": -0.51, "parting_Si10–Cl13_Å": 2.04, "bonded": "no bond to the slab"}, "top": {"eV_against_the_top_on_the_structures_mesh": 0.0, "parting_Si10–Cl13_Å": 2.15, "bonded": "N to 1 Si; Si to 1 Si and 1 Ta; Cl to 1 Ta"}, "after": {"eV_against_the_top_on_the_structures_mesh": -1.36, "parting_Si10–Cl13_Å": 3.28, "bonded": "N to 1 Si; Si to 1 Si and 1 Ta; Cl to 2 Ta"}}, "at_the_top": {"bonds_to_the_slab_Å": {"N5–Si(s)": [1.98], "Si10–Si(s)": [2.73], "Si10–Ta(s)": [3.25], "Cl13–Ta(s)": [2.87]}, "own_bonds_Å": {"C1–N5": 1.49, "N5–C6": 1.49, "N5–Si10": 1.88, "Si10–Cl11": 2.12, "Si10–Cl12": 2.06, "Si10–Cl13": 2.15}, "bader_charge_e": -0.46, "bader_charges_e": {"C1": 0.26, "N5": -1.51, "C6": 0.27, "Si10": 2.46, "Cl11": -0.72, "Cl12": -0.74, "Cl13": -0.71}, "work_function_eV": {"clean": 4.94, "with_it": 4.62}, "d_band_centre_of_the_bonded_atoms_when_clean_eV": 0.62, "largest_move_of_a_slab_atom_Å": 0.15, "wavenumbers_cm-1": "55i 48 50 63 92 93 128 135 195 199 210 218 254 259 286 327 399 425 506 532 564 847 989 1063 1086 1139 1199 1376 1403 1413 1426 1434 1446 2928 2936 2999 3011 3030 3050", "structure_Å": "C1 0.00 0.00 2.39; H2 0.26 -0.99 1.98; H3 -0.98 0.30 2.00; H4 -0.04 -0.05 3.49; N5 1.05 0.98 1.97; C6 2.36 0.57 2.52; H7 2.60 -0.44 2.14; H8 2.32 0.56 3.62; H9 3.14 1.26 2.19; Si10 0.51 2.75 2.33; Cl11 0.15 2.43 4.39; Cl12 2.18 3.95 2.44; Cl13 -1.29 3.89 2.07; Si(s) 0.94 1.35 0.03; Ta(s) -0.63 3.29 -0.66"}}, "notes": ["SiCl3N(CH3)2* is taken as it lands from the gas, with no full bond from its Si to the slab. A form with one may be much lower, and may be the one in which it lands on another face.", "In RPBE the reactant lies above the free molecule at this structure, so that method's rates here mean little."], "run_times": ["a search for a fragment's poses with the learned potential PET-MAD (100 atoms): 619 s on 16 vCPUs (AMD EPYC).", "a search for a step's saddles with the learned potential PET-MAD (100 atoms): 1,664 s on 16 vCPUs (AMD EPYC).", "rev-vdW-DF2 search for a saddle and its ends in our DFT code, with the learned potential PET-MAD choosing the steps, 2 runs (100 atoms): 996 to 2,581 s each on 16 vCPUs (AMD EPYC, Intel Xeon).", "rev-vdW-DF2 relaxation of a slab in our DFT code (87 atoms): 36 s on 16 vCPUs (AMD EPYC).", "rev-vdW-DF2 single point on a slab in our DFT code, with a search for lower electronic states, 3 runs (87 to 100 atoms): 24 to 706 s each on 16 vCPUs (AMD EPYC, Intel Xeon).", "r²SCAN+rVV10 single point on a slab in our DFT code, with a search for lower electronic states, 2 runs (87 to 100 atoms): 135 to 226 s each on 16 vCPUs (AMD EPYC).", "optB88-vdW single point on a slab in our DFT code, with a search for lower electronic states, 2 runs (87 to 100 atoms): 43 to 81 s each on 16 vCPUs (AMD EPYC).", "RPBE single point on a slab in our DFT code, with a search for lower electronic states, 2 runs (87 to 100 atoms): 48 to 56 s each on 16 vCPUs (AMD EPYC).", "searches for saddles and their ends with a learned potential, and not DFT (100 atoms): 9 s on one shared H100.", "rev-vdW-DF2 force constants of an adsorbate by finite differences in our DFT code, 3 runs (100 atoms): 451 to 651 s each on 16 vCPUs (AMD EPYC)."]}